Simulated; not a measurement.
{"formula": "InTe", "space_group": "I4/mcm", "property": "Seebeck coefficient against doping and temperature", "of": {"carriers": "holes"}, "method": {"name": "Boltzmann equation at a constant relaxation time, on r²SCAN's bands with spin–orbit coupling and without rVV10", "program": "The DFT code and BoltzTraP2 26.3.1", "known_error": "In our tests on six undoped semimetals at 300 K, it had the wrong sign in four, and missed the measured coefficients by 9 to 177 μV/K. In later tests with the DFT code on ScAs and WSi₂, whose bands overlap by over 1 eV, it had the right signs, and missed their small coefficients by up to 7 μV/K. In our tests on 18 doped crystals with gaps under 1 eV in r²SCAN, it missed 76 measured coefficients by 24 μV/K in the median, and nine in ten by under 100."}, "notes": ["BoltzTraP2 interpolated the bands from 297 k-points that symmetry leaves distinct, and misses further points near the edges by about 1 meV.", "Each mass is that of one parabolic band with as many holes and the same conductivity or Seebeck coefficient. Those are of the holes alone, and count the undoped crystal's own among them.", "The values without an axis are for grains of all orientations side by side.", "While one sign of carrier conducts, the coefficient depends on how the relaxation time changes with energy, and not on its length. The second set of values has scattering in proportion to the density of states, which in doped crystals missed measurements by more, nearly always falling short, and sometimes had the wrong sign. Among undoped semimetals it had the measured sign in CoSi, NbP, NbAs, TaAs and ScAs, but on r²SCAN's bands not in Fe₂VAl.", "Doping only moves the Fermi level in the static crystal's bands, which is crude at 10²¹ per cm³. Phonon drag and polarons are left out, and whether the crystal can be so doped or so heated isn't calculated.", "The remaining notes are on the crystal's structure and ground state.", "A real form can lie above another if it is made at high pressure or temperature. DFT can also misrank two forms, as r²SCAN puts rutile above anatase, and hcp Co above bcc."], "caution": "Some of these results are doubtful; see the notes after them.", "values": {"net_doping_per_cm3": [1e+18, 1e+19, 1e+20, 1e+21], "seebeck_coefficient_microvolt_per_K": {"300 K": [-48, -6, 52, null], "600 K": [-63, -41, 75, null], "900 K": [-70, -57, 49, null]}, "seebeck_coefficient_with_scattering_by_density_of_states_microvolt_per_K": {"300 K": [-15, 11, 30, null], "600 K": [12, 20, 48, null], "900 K": [24, 28, 47, null]}, "seebeck_coefficient_by_axis_microvolt_per_K": {"a": {"300 K": [-4, 35, 50, null], "600 K": [-17, 5, 80, null], "900 K": [-22, -10, 70, null]}, "c": {"300 K": [-163, -158, 65, null], "600 K": [-189, -183, 36, null], "900 K": [-199, -194, -63, null]}}, "conductivity_over_relaxation_time_1e18_per_ohm_m_s": {"300 K": [2.8, 2.7, 8.3, null], "600 K": [5.7, 5.5, 8.5, null], "900 K": [9.2, 9.1, 10, null]}, "conductivity_over_relaxation_time_by_axis_1e18_per_ohm_m_s": {"a": {"300 K": [3.0, 3.2, 11, null], "600 K": [6.2, 6.2, 11, null], "900 K": [10, 10, 13, null]}, "c": {"300 K": [2.3, 1.7, 2.2, null], "600 K": [4.6, 4.0, 2.8, null], "900 K": [7.5, 7.0, 4.7, null]}}, "undoped_seebeck_coefficient_microvolt_per_K": {"300 K": -52, "600 K": -66, "900 K": -71}, "undoped_seebeck_coefficient_with_scattering_by_density_of_states_microvolt_per_K": {"300 K": -18, "600 K": 11, "900 K": 24}, "undoped_seebeck_coefficient_by_axis_microvolt_per_K": {"a": {"300 K": -9, "600 K": -19, "900 K": -23}, "c": {"300 K": -163, "600 K": -189, "900 K": -199}}, "undoped_conductivity_over_relaxation_time_1e18_per_ohm_m_s": {"300 K": 2.8, "600 K": 5.7, "900 K": 9.2}, "undoped_conductivity_over_relaxation_time_by_axis_1e18_per_ohm_m_s": {"a": {"300 K": 3.0, "600 K": 6.2, "900 K": 10}, "c": {"300 K": 2.4, "600 K": 4.7, "900 K": 7.5}}, "undoped_carriers_of_each_sign_per_cm3": {"300 K": 1.2e+19, "600 K": 2.8e+19, "900 K": 5.2e+19}, "fermi_level_below_the_valence_band_top_eV": {"300 K": [0.02, 0.04, 0.17, null], "600 K": [0.03, 0.05, 0.16, null], "900 K": [0.05, 0.06, 0.16, null]}, "conductivity_mass_in_electron_masses": {"300 K": [0.31, 0.31, 0.34, null], "600 K": [0.33, 0.33, 0.36, null], "900 K": [0.36, 0.36, 0.38, null]}, "seebeck_mass_in_electron_masses": {"300 K": [0.44, 0.43, 0.38, null], "600 K": [0.4, 0.4, 0.38, null], "900 K": [0.39, 0.39, 0.39, null]}, "highest_power_factor_over_relaxation_time_1e10_W_per_m_K2_s": {"300 K": 2.4, "600 K": 5.7, "900 K": 9.1}, "doping_at_that_power_factor_per_cm3": {"300 K": 7e+19, "600 K": 2e+20, "900 K": 3e+20}, "seebeck_coefficient_at_that_power_factor_microvolt_per_K": {"300 K": 65, "600 K": 69, "900 K": 69}, "overlap_of_these_bands_eV": 0.04}, "structure": {"cell": {"a": 8.464, "c": 7.159}, "sites": [["In", "4a", 0, 0, 0.25], ["In", "4b", 0, 0.5, 0.25], ["Te", "8h", 0.1827, 0.6827, 0]], "relaxed_in": "r²SCAN+rVV10", "starting_structure": "a calculated one from the Materials Project"}, "ground_state": {"method": "r²SCAN+rVV10", "program": "dft", "energy_above_hull_meV_per_atom": 67, "magnetic_order": "none"}, "notes_on_the_results": {"notes": ["The undoped crystal's own electrons and holes change the coefficient by 10 μV/K or more up to 10¹⁹ per cm³ at 300 K, up to 10²⁰ at 600 K and up to 10²⁰ at 900 K, and the second set's often at heavier doping and lower temperature too. Those values, of which some even have their sign reversed, hang on the overlap, and on giving electrons and holes the same relaxation time. r²SCAN can close a real gap. HSE06 gives these bands a gap of 0.15 eV.", "The bands have an overlap of 0.04 eV, against an overlap of 0.06 eV without spin–orbit coupling. A narrow gap or an overlap can change much with the method, and these results with it.", "Within 0.3 eV of their top, the valence bands have maxima at the zone-boundary point k = (1, 0, 0) (one valley). Here k is in the reciprocal axes of the conventional cell. Valleys with a barrier of under 15 meV between them count as one.", "If the real crystal has a gap, even HSE06 may leave it too narrow or closed, since the structure was relaxed without one, which can move the bonds that set it.", "The undoped values hang on the overlap, and the coefficient above all on the assumption that electrons and holes have the same relaxation time. At 600 and 900 K the two sets disagree even in its sign, so the bands alone don't settle it.", "A null Seebeck coefficient at one doping is where the Fermi level would lie over 0.5 eV beyond the overlap, which wasn't calculated.", "The highest power factor is sought among the dopings of 10¹⁷ to 10²¹ per cm³ that give the coefficient the carriers' own sign, and leave the Fermi level within 0.5 eV of the overlap. At 300, 600 and 900 K its coefficient is under 100 μV/K in size, so the carriers' own conduction of heat would leave a poor thermoelectric.", "The remaining notes are on the crystal's structure and ground state.", "The crystal lies 67 meV per atom above another structure of this formula, one built by analogy with a form of InSe, in space group R3m.", "The ground state's bands, in r²SCAN+rVV10, touch or overlap only slightly, and that functional can close a real gap."]}, "run_times": {"this_property": ["r²SCAN single point, 3 runs (8 atoms): from 6 s (32 k-points) to 12 s (7×7×7 k-mesh) on 4 vCPUs (AMD EPYC), summing to 30 s.", "r²SCAN single point with band energies, 3 runs (8 atoms, 192 k-points): from 9 s (bands at 10 k-points) to 22 s (bands at 86 k-points) on 4 vCPUs (AMD EPYC), summing to 46 s.", "r²SCAN single point with band energies (8 atoms, 192 k-points, bands at 263 k-points): 14 s on 16 vCPUs (AMD EPYC).", "r²SCAN+SOC single point with band energies, 4 runs (8 atoms, 192 k-points): from 18 s (bands at 27 k-points) to 37 s (bands at 153 k-points) on 16 vCPUs (AMD EPYC), summing to 1.8 min.", "BoltzTraP2, band interpolation and Boltzmann transport (8 atoms, 6 bands, 297 irreducible k-points): 9 s on 4 vCPUs (AMD EPYC).", "BoltzTraP2, band interpolation and search for valleys (8 atoms, 6 bands, 297 irreducible k-points): 8 s on 4 vCPUs (AMD EPYC).", "Together these used 38 vCPU-minutes."]}}